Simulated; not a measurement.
{"formula": "V2Ru3Ir3", "space_group": "P-6m2", "property": "orbital make-up of the electronic states", "method": {"name": "r²SCAN, with Löwdin's projections of the states", "program": "our DFT code", "known_error": "In our tests on 61 crystals, our DFT code and VASP agreed within 0.05 eV on a centre and 1 point on a share nine times in ten, but another choice of orbitals often changes a share by 10 to 60% of itself, and typically moves a centre by 0.1 eV, or by 0.3 for an early metal's d and 0.7 for a metal's p."}, "notes": ["Our DFT code projects the states on free atoms' orbitals, made orthogonal by Löwdin's method, and our own script averages over energy, so counts and shares are approximate.", "A shell's centre is the mean energy of the middle 80% of its filled states, over all its element's atoms, and its marks are the means around their 10% and 90% points. Its count includes its share of the bonds, so a formally empty shell has one too.", "Energies are from the Fermi level, and states are counted down to −12 eV, or −17 for V 3d. A shell may have gaps between its marks, so its centre is a mean and needn't be a level. Weight in a distant band can pull a mark far out, and the centre too.", "Densities of states are of both spins, and are converged to about 5%, except beside narrow peaks and in dips. Those at the Fermi level are averaged over about 0.1 eV, so beside a steep edge they take in its tail.", "The rest of the states lies in shells that aren't named, such as most elements' outer s, or in no orbital, as between the atoms. Most metals' empty p shells aren't projected on, so their neighbours' counts and shares take in part of that weight.", "These states are calculated without spin–orbit coupling, which would split Ir 5d."], "caution": "The crystal's structure or ground state is in some doubt; see the notes after the results.", "values": {"filled_shells": {"V 3d": {"electrons_per_atom": 3.8, "centre_eV": -2.03, "lower_mark_eV": -5.3, "upper_mark_eV": -0.2}, "Ru 4d": {"electrons_per_atom": 7.2, "centre_eV": -2.83, "lower_mark_eV": -5.5, "upper_mark_eV": -0.6}, "Ir 5d": {"electrons_per_atom": 7.8, "centre_eV": -3.69, "lower_mark_eV": -5.9, "upper_mark_eV": -1.1}}, "states_at_the_fermi_level_per_eV_per_atom": 1.02, "mean_states_per_eV_per_atom_in_ranges_from_the_fermi_level": {"−1.5 to 0 eV": 1.13, "−0.3 to 0 eV": 1.52, "0 to 0.3 eV": 0.73, "0 to 1.5 eV": 0.68}, "shares_at_the_fermi_level_percent": {"Ru 4d": 35, "V 3d": 34, "Ir 5d": 20, "the rest": 11}, "states_at_the_fermi_level_per_eV_per_atom_of_its_element": {"V 3d": 1.38, "Ru 4d": 0.96, "Ir 5d": 0.54}}, "structure": {"cell": {"a": 5.413, "c": 4.287}, "sites": [["V", "1a", 0, 0, 0], ["V", "1d", "1/3", "2/3", 0.5], ["Ru", "3j", 0.4972, 0.5028, 0], ["Ir", "3k", 0.8346, 0.1654, 0.5]], "relaxed_in": "r²SCAN", "starting_structure": "a calculated one from the Open Quantum Materials Database"}, "ground_state": {"method": "r²SCAN", "program": "our DFT code", "energy_above_hull_meV_per_atom": 20, "magnetic_order": "none"}, "notes_on_the_results": {"notes": ["Within 1.5 eV of the Fermi level the density of states, per eV and atom and averaged over about 0.1 eV, is highest (1.57) at −0.15 eV. It stays above half of that from −0.58 to +0.13 eV. Within 1.5 eV of the Fermi level it is lowest (0.45) at +0.60 eV.", "The remaining notes are on the crystal's structure and ground state.", "Another structure of this formula, one from OQMD in space group Pm, lies 17 meV per atom below the crystal."]}, "run_times": {"this_property": ["Our DFT code, r²SCAN single point with density of states (8 atoms, 8×8×8 k-mesh, 2,940-point k-mesh for the density of states): 1.7 min on 4 vCPUs (Intel Xeon)."]}}